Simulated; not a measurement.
{"formula": "LaSc2Ag2Sn2", "space_group": "R-3m", "property": "orbital make-up of the electronic states", "method": {"name": "r²SCAN, with Löwdin's projections of the states", "program": "our DFT code", "known_error": "In our tests on 61 crystals, our DFT code and VASP agreed within 0.05 eV on a centre and 1 point on a share nine times in ten, but another choice of orbitals often changes a share by 10 to 60% of itself, and typically moves a centre by 0.1 eV, or by 0.3 for an early metal's d and 0.7 for a metal's p."}, "notes": ["Our DFT code projects the states on free atoms' orbitals, made orthogonal by Löwdin's method, and our own script averages over energy, so counts and shares are approximate.", "A shell's centre is the mean energy of the middle 80% of its filled states, over all its element's atoms, and its marks are the means around their 10% and 90% points. Its count includes its share of the bonds, so a formally empty shell has one too.", "Energies are from the Fermi level, and states are counted down to −12 eV, or −17 for La 5d, Sc 3d, Sn 5s and Sn 5p. A shell may have gaps between its marks, so its centre is a mean and needn't be a level. Weight in a distant band can pull a mark far out, and the centre too.", "Densities of states are of both spins, and are converged to about 5%, except beside narrow peaks and in dips. Those at the Fermi level are averaged over about 0.1 eV, so beside a steep edge they take in its tail.", "The rest of the states lies in shells that aren't named, such as most elements' outer s, or in no orbital, as between the atoms. Most metals' empty p shells aren't projected on, so their neighbours' counts and shares take in part of that weight.", "The d shells of La and Sc are wide enough to take in part of the neighbours' states, so their weight in the filled states and at the Fermi level can be too high.", "The f shell of La is empty in the free atom, so its count is mixed in from other states, and its weight in the filled states and at the Fermi level depends much on the projection.", "These states are calculated without spin–orbit coupling, which would split Sn 5p."], "values": {"filled_shells": {"La 5d": {"electrons_per_atom": 2.2, "centre_eV": -2.06, "lower_mark_eV": -6.3, "upper_mark_eV": -0.3}, "La 4f": {"electrons_per_atom": 0.1, "centre_eV": -1.7, "lower_mark_eV": -4.5, "upper_mark_eV": -0.4}, "Sc 3d": {"electrons_per_atom": 1.9, "centre_eV": -2.19, "lower_mark_eV": -6.0, "upper_mark_eV": -0.4}, "Ag 4d": {"electrons_per_atom": 9.7, "centre_eV": -5.83, "lower_mark_eV": -6.2, "upper_mark_eV": -4.9}, "Sn 5s": {"electrons_per_atom": 1.4, "centre_eV": -7.89, "lower_mark_eV": -8.8, "upper_mark_eV": -4.2}, "Sn 5p": {"electrons_per_atom": 3.3, "centre_eV": -2.53, "lower_mark_eV": -5.3, "upper_mark_eV": -1.3}}, "states_at_the_fermi_level_per_eV_per_atom": 0.58, "mean_states_per_eV_per_atom_in_ranges_from_the_fermi_level": {"−1.5 to 0 eV": 0.35, "−0.3 to 0 eV": 0.38, "0 to 0.3 eV": 1.14, "0 to 1.5 eV": 1.2}, "shares_at_the_fermi_level_percent": {"Sc 3d": 55, "La 5d": 26, "Sn 5p": 6, "Ag 4d": 3, "La 4f": 1, "the rest": 8}, "states_at_the_fermi_level_per_eV_per_atom_of_its_element": {"La 5d": 1.05, "La 4f": 0.057, "Sc 3d": 1.11, "Ag 4d": 0.058, "Sn 5s": 0.01, "Sn 5p": 0.12}}, "structure": {"cell": {"a": 4.732, "c": 25.979}, "sites": [["La", "3a", 0, 0, 0], ["Sc", "6c", 0, 0, 0.1369], ["Ag", "6c", 0, 0, 0.4444], ["Sn", "6c", 0, 0, 0.2574]], "relaxed_in": "r²SCAN", "starting_structure": "a calculated one from the Alexandria database"}, "ground_state": {"method": "r²SCAN", "program": "our DFT code", "energy_above_hull_meV_per_atom": 87, "magnetic_order": "none"}, "notes_on_the_results": {"notes": ["Within 1.5 eV of the Fermi level the density of states, per eV and atom and averaged over about 0.1 eV, is highest (2.31) at the upper end of that range. Within 1.5 eV of the Fermi level it is lowest (0.11) at −0.50 eV."]}, "run_times": {"this_property": ["Our DFT code, r²SCAN single point with density of states (7 atoms, 9×9×9 k-mesh, 16×16×16 k-mesh for the density of states): 17 s on 16 vCPUs (AMD EPYC)."]}}